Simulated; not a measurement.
{"step": "Co(iPr-dad)2* → Co(CH3CH(CH3)NCHCNCH(CH3)CH3)(iPr-dad)* + H*", "covered_by": "H*, 9 in the cell, or 6.1 a nm²", "abbreviations": {"iPr-dad": "1,4-diisopropyl-1,4-diazabutadiene, C8H16N2"}, "face": "CoSi₂(111)", "about": "Part of a network of reactions for the thermal atomic layer deposition of CoSi2 on itself. The slab was cut from the crystal at rev-vdW-DF2's lattice (a = 5.349 Å), and is 10.7 Å thick, with its lowest 50% of atoms held and Si outermost. In rev-vdW-DF2 it had the lowest surface energy of 18 endings of 9 low-index faces that aren't polar, each in its smallest cell, at chemical potentials midway between those of the film's equilibria with its two neighbouring solids. In rev-vdW-DF2's tests of this slab with Cl, CO and an adatom, a finer k-mesh than the energies' moved an energy of adsorption by up to 0.02 eV (1.6%), a wider cell (where the site was the same) by 0.01 eV (1.2%), and more held layers by 0.09 eV (7.5%), where the percentages are of those energies' mean size.", "method": "Plane-wave PAW DFT in our DFT code. rev-vdW-DF2 made the structures and vibrations, from starts that learned potentials proposed, and r²SCAN+rVV10, optB88-vdW and RPBE are single points on those structures. optB88-vdW is close kin to rev-vdW-DF2, so their agreement shows little. RPBE has no dispersion, so it binds large fragments too weakly, to the slab and to each other. A star marks what is adsorbed. Energies are electronic, with no zero-point energy unless they say so. PET-MAD ran with D3 dispersion. The slab is Co48Si96, with its lowest 72 atoms held, in a cell of 1.49 nm² by 32.5 Å, with a dipole correction. Its k-mesh is 2×2 shifted for structures and 3×3 shifted for energies, which are extrapolated from a Gaussian smearing of 0.2 eV. Each energy had a search for lower electronic states. rev-vdW-DF2's also tested for a magnet, and the other methods have spin only where it found one. In a bond or a structure the slab's atoms are marked (s) and the layer's (l), and z is from the slab's highest atom under the layer alone. Atoms count as bonded within 1.22 times the sum of their covalent radii plus 0.1 Å, and hollows of different stacking aren't told apart. Wavenumbers are with the slab held still, so by the reduced mass the stretch of a bond to one of its atoms is too low, by up to about half where that atom is much the lighter. The layer is held still too, so the stretch of a heavy atom's bond to one of its light atoms can be several times too low. The layer's copies are spectators, and whatever the equation names is added to them. Every structure has that same count, which stay whole on the slab but are arranged anew, and its energy is taken against the layer alone, as its own search arranged it, which needn't be the lowest way. What is added can squeeze the spectators into the rest of a small cell, which can cost more than on a wide face at this coverage. Only a metal atom that is added, bare or in a complex, may bond to spectators, and not if one of its ligands is their like. Any other bond to one counts as another species, and so as another step. Whether such a layer would form, or last at a process's temperature, isn't tested here. Each reactant and product is at its lowest found, in a cell of its own with the whole layer. But Co(iPr-dad)2* was sought by landing the free molecule, so a lower form may lie behind a barrier. A path may pass through such a form, and the values still count from the given one.", "the_layer_alone_in_rev-vdW-DF2": {"copies_by_their_bonds": {"H to 1 Co and 1 Si": 9}}, "search": "The learned potential PET-MAD began 18 scans and 40 guesses with the bonds half made, tried tops in 112 further arrangements of the spectators, and refined the lowest. DFT tried 3 of its lowest paths, and a lower one may exist. Moves between sites, of the spectators too, are taken to be faster than the step.", "known_errors": ["Against 15 barriers of small molecules on Ru, Rh, Ir and NiAl, derived from measurements (three are those of functionals that match molecular beams, one of them RPBE), the mean absolute error was 0.41 eV (46% of the mean size) in rev-vdW-DF2, 0.50 (55%) in r²SCAN+rVV10, 0.35 (39%) in optB88-vdW and 0.16 (18%) in RPBE. On average rev-vdW-DF2 put the 7 from the gas 0.56 eV (77%) too low, the 5 splittings on the surface 0.29 eV (31%) too low and the 3 recombinations 0.28 eV (22%) too high. In rev-vdW-DF2, 29 differences between them of over 0.2 eV (0.87 on average) were 58% off, and 86% had the right sign. So rev-vdW-DF2 missed our pass mark (0.2 eV and 25%, with differences under 50% off and 85% right in sign). RPBE met it. Trends between faces are barely tested. No measured case had a halogen, a precursor or a large ligand, or was on Mo or a silicide.", "In all 26 whole reactions that were checked against tabulated enthalpies (of metal halides, carbonyls and RuO₄), all four methods put the way from the gaseous precursor to the film too far uphill, by a mean 1.6 to 1.9 eV a molecule (47% to 57% of the mean size). Their spread doesn't show this error, and how it's shared among the steps is unknown.", "That check is of clean faces. Among spectators only two values were checked, water's binding among O on Ru and CO's barrier to burning among O on Rh (with 0.44 of a layer, against the measured 0.5), and the mean absolute error was 0.18 eV (20% of the mean size) in rev-vdW-DF2, 0.33 (37%) in r²SCAN+rVV10, 0.18 (21%) in optB88-vdW and 0.27 (30%) in RPBE. These are too few for a pass.", "A lower arrangement may exist. A fragment that is no step's reactant has seldom had such a start.", "Of 161 random states and tops on covered faces, a search twice as long from another seed found one lower by over 0.1 eV for 29 (18%), by 1.12 eV at most, and only a higher one for 25. It found one for 1 of the 2 that had none.", "In 14 random cases with no spin in the narrower cells, VASP's r²SCAN+rVV10 gave the saddles' heights over their two ends within 0.008 eV of this program's on average (1.0% of their mean size), and 0.04 eV at worst."], "outcome": "The top is a saddle that was converged on DFT's forces, with a negative curvature along its mode. DFT relaxations from its two sides gave the structures before and after it. Those could stop at 0.05 eV/Å, so either may be a shelf and no true minimum.", "top_above_the_reactants_eV": {"covered": {"rev-vdW-DF2": 1.14, "r²SCAN+rVV10": 1.5, "optB88-vdW": 1.28, "RPBE": 1.28, "range": "0.36 eV, 28% of their mean size (0.36 eV without RPBE)"}, "clean": {"rev-vdW-DF2": 0.79, "r²SCAN+rVV10": 0.85, "optB88-vdW": 0.92, "RPBE": 0.95}}, "top_above_the_free_molecule_eV": {"covered": {"rev-vdW-DF2": -0.2, "r²SCAN+rVV10": 0.08, "optB88-vdW": -0.33, "RPBE": 1.79, "range": "2.12 eV, 353% of their mean size (0.41 eV without RPBE)", "signs": "differ"}, "clean": {"rev-vdW-DF2": -0.71, "r²SCAN+rVV10": -0.59, "optB88-vdW": -0.78, "RPBE": 1.35}}, "rise_of_the_top_from_the_clean_face_eV": {"rev-vdW-DF2": 0.51, "r²SCAN+rVV10": 0.67, "optB88-vdW": 0.46, "RPBE": 0.44, "range": "0.23 eV, 44% of their mean size (0.21 eV without RPBE)", "signs": "agree"}, "rates": {"about": "By transition-state theory, at kT/h over the highest in free energy of the top and the two sides, with no tunnelling, diffusion or count of equivalent paths. Where two fragments meet, a constant is per site, and is to be multiplied by both coverages. The adsorbate's atoms vibrate harmonically on a rigid slab, with imaginary modes and those under 50 cm⁻¹ raised to that, which understates the entropy of what is loosely bound. They leave out the layer's own vibrations and the entropy of its arrangements. The products apart have no energy here, so no rise to them is counted.", "°C": [200, 300, 400], "forward": {"rev-vdW-DF2_zero_point_change_to_the_top_eV": -0.15, "rev-vdW-DF2_prefactor_over_the_top_at_300_°C_per_s": "3.0e+12", "log10_rate_constant_per_s": {"rev-vdW-DF2": [2.0, 3.8, 5.1], "r²SCAN+rVV10": [-1.9, 0.7, 2.4], "optB88-vdW": [0.4, 2.6, 4.1], "RPBE": [0.4, 2.6, 4.1], "range": [3.9, 3.1, 2.7], "range_without_RPBE": [3.9, 3.1, 2.7]}}, "from_the_gas": {"about": "Of an ideal gas that is trapped at every collision, and then either leaves or takes this step, on 15 sites a nm². It assumes a free way to where the path begins, which may be a ready hole in the layer, so the real chance may be orders of magnitude lower.", "collisions_per_site_and_s_at_10_Pa": [4400.0, 4000.0, 3700.0], "log10_chance_per_collision_if_the_way_in_is_free": {"rev-vdW-DF2": [-4.3, -4.8, -5.0], "r²SCAN+rVV10": [-7.2, -7.2, -7.1], "optB88-vdW": [-2.9, -3.6, -4.1], "RPBE": [-25.5, -22.3, -19.9], "range": [22.6, 18.7, 15.8], "range_without_RPBE": [4.3, 3.6, 3.0]}}}, "in_rev-vdW-DF2": {"apart": {"Co(iPr-dad)2*": "no bond to the slab", "H*": "H to 1 Si"}, "along_the_path": {"before": {"eV_against_the_top_on_the_structures_mesh": -0.93, "parting_C41–H42_Å": 1.11, "bonded": "C to 1 Si"}, "top": {"eV_against_the_top_on_the_structures_mesh": 0.0, "parting_C41–H42_Å": 1.48, "bonded": "C to 1 Si; H to 1 Co"}, "after": {"eV_against_the_top_on_the_structures_mesh": -0.65, "parting_C41–H42_Å": 2.42, "bonded": "C to 1 Si; H to 1 Co and 1 Si"}}, "at_the_top": {"bonds_to_the_slab_Å": {"C41–Si(s)": [1.96], "H42–Co(s)": [1.79]}, "own_bonds_Å": {"C2–C6": 1.53, "C6–C8": 1.53, "Co1–N12": 1.85, "C6–N12": 1.48, "N12–C13": 1.33, "C13–C15": 1.4, "Co1–N17": 1.87, "C15–N17": 1.34, "N17–C18": 1.48, "C18–C20": 1.53, "C18–C24": 1.53, "C28–C32": 1.53, "C32–C34": 1.53, "Co1–N38": 1.88, "C32–N38": 1.48, "N38–C39": 1.3, "C39–C41": 1.46, "Co1–N43": 1.86, "C41–N43": 1.38, "N43–C44": 1.47, "C44–C46": 1.53, "C44–C50": 1.52}, "bader_charge_e": -0.39, "bader_charges_e": {"Co1": 0.95, "C2": 0.03, "C6": 0.34, "C8": 0.02, "N12": -1.05, "C13": 0.46, "C15": 0.45, "N17": -1.04, "C18": 0.34, "C20": 0.02, "C24": 0.02, "C28": 0.03, "C32": 0.34, "C34": 0.01, "N38": -1.11, "C39": 0.56, "C41": -0.17, "N43": -1.0, "C44": 0.34, "C46": 0.02, "C50": 0.02}, "work_function_eV": {"the_layer_alone": 4.53, "with_it": 3.42}, "wavenumbers_cm-1": "1082i 24 33 37 42 46 50 56 60 65 73 80 87 116 128 141 147 156 169 183 194 213 221 230 233 238 239 244 255 265 269 280 305 318 330 341 350 390 395 407 433 442 458 475 492 509 514 529 580 589 615 623 681 694 726 789 811 821 829 851 854 860 893 902 903 906 916 922 923 926 928 937 961 1007 1010 1063 1068 1086 1101 1103 1110 1113 1120 1131 1137 1154 1156 1156 1161 1218 1241 1264 1273 1286 1296 1308 1310 1317 1339 1340 1341 1342 1344 1351 1360 1360 1362 1364 1375 1417 1421 1423 1427 1428 1429 1430 1432 1436 1441 1444 1446 1448 1449 1451 1454 1466 1468 1543 2817 2932 2932 2932 2936 2936 2937 2938 2938 2943 2947 2948 2992 2997 2997 2997 3003 3005 3007 3011 3012 3013 3013 3017 3018 3018 3020 3024 3031 3077 3118", "to_the_nearest_spectators_Å": ["H36–H(l) 2.45", "H11–H(l) 2.58", "H47–H(l) 2.60"], "structure_Å": "Co1 0.00 0.00 4.46; C2 -2.73 -2.98 4.76; H3 -3.22 -3.64 4.03; H4 -3.41 -2.84 5.61; H5 -1.82 -3.48 5.13; C6 -2.39 -1.64 4.10; H7 -1.75 -1.83 3.22; C8 -3.65 -0.92 3.60; H9 -4.36 -0.73 4.42; H10 -4.15 -1.53 2.84; H11 -3.38 0.05 3.14; N12 -1.59 -0.78 4.99; C13 -2.14 -0.28 6.10; H14 -3.13 -0.56 6.44; C15 -1.33 0.67 6.73; H16 -1.55 1.09 7.71; N17 -0.23 0.99 6.03; C18 0.83 1.81 6.64; H19 0.96 2.69 5.98; C20 0.53 2.33 8.04; H21 -0.38 2.95 8.06; H22 1.37 2.97 8.36; H23 0.43 1.51 8.77; C24 2.14 1.02 6.62; H25 2.97 1.64 6.97; H26 2.06 0.14 7.27; H27 2.37 0.67 5.60; C28 2.65 -2.81 4.52; H29 3.24 -2.84 3.59; H30 2.98 -1.93 5.10; H31 2.88 -3.71 5.10; C32 1.16 -2.73 4.22; H33 0.60 -2.71 5.17; C34 0.68 -3.93 3.40; H35 -0.37 -3.83 3.09; H36 1.29 -4.06 2.49; H37 0.79 -4.85 3.99; N38 0.84 -1.43 3.58; C39 1.25 -1.13 2.38; H40 1.81 -1.82 1.74; C41 1.02 0.26 2.00; H42 2.19 0.53 1.15; N43 0.73 1.04 3.10; C44 0.68 2.48 2.90; H45 0.62 2.64 1.80; C46 1.98 3.13 3.37; H47 1.99 4.20 3.10; H48 2.85 2.66 2.88; H49 2.12 3.05 4.46; C50 -0.58 3.13 3.48; H51 -0.64 3.02 4.57; H52 -0.59 4.20 3.22; H53 -1.47 2.66 3.04; Si(s) 0.48 0.47 0.13; Co(s) 2.80 0.45 -0.54; H(l) 3.14 -3.98 0.87; H(l) -4.53 0.46 0.87; H(l) 3.13 4.88 0.87"}}, "notes": ["In RPBE the reactant lies above the free molecule at this structure, so barriers and rates from that state mean little there."], "doubts": ["The barrier to getting through the layer from the gas has no estimate here, and may be what limits this step."], "run_times": ["a search for a fragment's layers with the learned potential PET-MAD (179 atoms): 4,039 s on 16 vCPUs (Intel Xeon).", "anneals by molecular dynamics, and relaxations with a learned potential, and not DFT (153 atoms): 108 s on one shared H100.", "relaxations with a learned potential, and not DFT (153 atoms): 1 s on one shared H100.", "rev-vdW-DF2 relaxation of a slab in our DFT code, 4 runs (153 atoms): 73 to 354 s each on 16 vCPUs (AMD EPYC, Intel Xeon).", "rev-vdW-DF2 single point on a slab in our DFT code, with a search for lower electronic states, 3 runs (153 atoms): 175 to 980 s each on 16 vCPUs (AMD EPYC, Intel Xeon).", "a search for a fragment's poses with the learned potential PET-MAD (197 atoms): 2,518 s on 16 vCPUs (AMD EPYC).", "a search for a step's saddles with the learned potential PET-MAD, 2 runs (197 to 206 atoms): 3,200 to 6,237 s each on 16 vCPUs (AMD EPYC, Intel Xeon).", "a search for a fragment's poses among spectators with the learned potential PET-MAD (206 atoms): 1,763 s on 16 vCPUs (Intel Xeon).", "rev-vdW-DF2 search for a saddle and its ends in our DFT code, with the learned potential PET-MAD choosing the steps (206 atoms): 4,026 s on 16 vCPUs (AMD EPYC).", "r²SCAN+rVV10 single point on a slab in our DFT code, with a search for lower electronic states (153 atoms): 431 s on 16 vCPUs (Intel Xeon).", "optB88-vdW single point on a slab in our DFT code, with a search for lower electronic states (153 atoms): 92 s on 16 vCPUs (AMD EPYC).", "RPBE single point on a slab in our DFT code, with a search for lower electronic states (153 atoms): 82 s on 16 vCPUs (AMD EPYC).", "rev-vdW-DF2 single point on a slab in our DFT code, with a search for lower electronic states (206 atoms): 619 s on 32 vCPUs (AMD EPYC).", "r²SCAN+rVV10 single point on a slab in our DFT code, with a search for lower electronic states (206 atoms): 351 s on 32 vCPUs (AMD EPYC).", "optB88-vdW single point on a slab in our DFT code, with a search for lower electronic states (206 atoms): 76 s on 32 vCPUs (AMD EPYC).", "RPBE single point on a slab in our DFT code, with a search for lower electronic states (206 atoms): 64 s on 32 vCPUs (AMD EPYC).", "rev-vdW-DF2 force constants of an adsorbate by finite differences in our DFT code, 9 runs (206 atoms): 1,000 to 3,161 s each on 16 vCPUs (AMD EPYC, Intel Xeon)."]}